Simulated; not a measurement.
{"formula": "LiCu3Br4", "space_group": "I-42m", "property": "Bader charges", "method": {"name": "r²SCAN, with Bader's analysis of the density", "program": "our DFT code", "known_error": "In our tests on over 100 crystals, our DFT code's and VASP's mean charges of an element differed by 0.01 e in the median, and by about 0.3 e at most, in perchlorates, where our DFT code's match a calculation with all the electrons."}, "notes": ["A Bader charge is not an oxidation state: in a salt it's usually smaller, and in an alloy it also counts how the atoms share the space.", "Our own script averages the atoms' charges, and gives any maximum of the density on a bond between two like atoms of a non-metal or metalloid to those atoms.", "The remaining notes are on the crystal's structure and ground state.", "r²SCAN binds monovalent Cu in halides too weakly against divalent Cu and the metal, by 0.3 to 0.5 eV for each Cu atom in our tests against measurement. So it makes the real CuCl, CuBr and CuI unstable, and halides with less Cu too stable.", "r²SCAN puts Cu's and Ag's filled d levels too high, so such a compound's gap is typically 1 to 2 eV too narrow, and can close."], "values": {"mean_charges_e": {"Li": 0.9, "Cu": 0.53, "Br": -0.62}, "mean_basin_volumes_Å3": {"Li": 3.8, "Cu": 15.9, "Br": 33.4}}, "structure": {"cell": {"a": 5.7, "c": 11.398}, "sites": [["Li", "2a", 0, 0, 0], ["Cu", "2b", 0, 0, 0.5], ["Cu", "4d", 0, 0.5, 0.25], ["Br", "8i", 0.2449, 0.2449, 0.3727]], "relaxed_in": "r²SCAN", "starting_structure": "a calculated one from the Alexandria database"}, "ground_state": {"method": "r²SCAN", "program": "our DFT code", "energy_above_hull_meV_per_atom": 40, "magnetic_order": "none"}, "run_times": {"this_property": ["Our DFT code, r²SCAN single point with Bader charges (8 atoms, 200 k-points): 25 s on 4 vCPUs (Intel Xeon)."]}}